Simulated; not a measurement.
{"formula": "Cs2NaCoCl6", "space_group": "Immm", "property": "magnetic ground state among collinear orders", "method": {"name": "r²SCAN+U+rVV10 (U = 2.3 eV on Co)", "program": "dft", "known_error": "On oxides and halides with a U in our tests, it told rightly whether a magnet has a net moment or is an antiferromagnet in 158 of 184, missed measured ordered moments by 0.3 μB on average, and gave an order to 10 of 11 that really have none. Its competing phases and elements may have used any of our builds. Put on one zero, their energies agreed within 0.13 meV per atom in nine of ten, but about one magnetic run in fifty ended in another state."}, "notes": ["The moments are spins alone, and a site's is that within a sphere whose radius is about 0.4 of its atom's shortest bond.", "A label such as Cl1 counts that element's sites, in the structure's order.", "In our tests on five chlorides and bromides, the gap in r²SCAN with a U was up to 1.5 eV too narrow.", "With a U, an order of the d orbitals can distort a crystal far more than it really does."], "caution": "Some of these results are doubtful; see the notes after them.", "values": {"magnetic_order": "antiferromagnetic", "kind_of_order_is_decided_in_this_method": true, "net_moment_μB_per_formula_unit": 0.0, "site_moments_μB": {"Co": [2.99, -2.99], "Cl1": [0.1, -0.1], "Cl2": [0.12, -0.12]}, "list_of_orders": [{"order": "the ground state's order (spins opposed in 2/3 of the Co–Co pairs at 7.23 Å)", "energy_meV_per_magnetic_atom": -10.0}, {"order": "spins opposed in half of the Co–Co pairs at 7.23 Å", "energy_meV_per_magnetic_atom": -7.8}, {"order": "parallel spins", "energy_meV_per_magnetic_atom": 0}]}, "structure": {"cell": {"a": 7.197, "b": 7.238, "c": 10.266}, "sites": [["Cs", "4i", 0, 0, 0.2503], ["Na", "2b", 0, 0.5, 0.5], ["Co", "2d", 0.5, 0, 0.5], ["Cl", "4j", 0.5, 0, 0.2659], ["Cl", "8n", 0.2311, 0.2677, 0]], "relaxed_in": "r²SCAN+U+rVV10 (U = 2.3 eV on Co)", "starting_structure": "a calculated one from the Alexandria database"}, "ground_state": {"method": "r²SCAN+U+rVV10", "program": "dft", "energy_above_hull_meV_per_atom": 31}, "notes_on_the_results": {"notes": ["By their coarse meshes of k-points, the list's energies can be several meV off.", "The crystal's structure is within 0.1 Å of space group Fm-3m.", "The crystal's relaxation began in space group Fm-3m with 10 atoms in the primitive cell, and didn't keep that symmetry.", "Spins are opposed in all of the Co–Co pairs at 7.20 Å and in 3/5 at 7.24 Å. The spins form alternating (110) layers, 5.1 Å apart. In the usual cubic axes of the undistorted crystal, they are (100) layers. With its spins parallel, the net moment is 4.00 μB per formula unit, which counts the spin outside the spheres too.", "This is the lowest state found from seven collinear starts. The list's distances and energies, per Co, are from rougher runs with fewer k-points, on one structure close to the final one. With the two compared states relaxed and with the full k-points, this state lies 9.9 meV per Co below parallel spins.", "The electrons with a U may settle in several states, and this is the lowest that a search found in this cell. The orbitals with a U have less symmetry than the starting structure, and the atoms were free to follow."]}}